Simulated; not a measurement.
{"formula": "Y5Tl4In", "space_group": "P4/mmm", "property": "electric field gradients and quadrupole couplings", "method": {"name": "r²SCAN", "program": "dft", "known_error": "In our tests on 74 crystals, none a known magnet or with a U, 83 quadrupole couplings lay typically 10% from the measured ones, but small ones can be far off, and in four salts with nearly degenerate d orbitals Fe's Mössbauer splittings were mostly 1.6 to 3 times too large."}, "notes": ["The gradients are for atoms at rest. Vzz is the tensor's principal value of largest size. A coupling is the size of eQVzz/h, for the isotope's tabulated quadrupole moment Q (Stone, IAEA, INDC(NDS)-0833, 2021). A site's number counts its element's sites in the structure's order.", "Spin–orbit coupling is left out, which can move the gradients at and beside Tl and In. In our tests it moved some heavy elements' by next to nothing, and Bi's in Bi₂Se₃ by over half.", "We haven't compared a gradient at Tl1 and Tl2 with measurement, so the known error doesn't cover it.", "The gradients are those of the magnetic state, whose order, uneven filling of the orbitals or slight distortion can give a site a gradient or an asymmetry that the structure's symmetry forbids. Where it makes a site's atoms differ, the largest is given. An NQR line leaves out the hyperfine field of that order, which would split it."], "caution": "Some of these results are doubtful; see the notes after them.", "structure": {"cell": {"a": 3.778, "c": 18.88}, "sites": [["Y", "1a", 0, 0, 0], ["Y", "2g", 0, 0, 0.2008], ["Y", "2g", 0, 0, 0.401], ["Tl", "2h", 0.5, 0.5, 0.1004], ["Tl", "2h", 0.5, 0.5, 0.3009], ["In", "1d", 0.5, 0.5, 0.5]], "relaxed_in": "r²SCAN", "starting_structure": "a calculated one from the Alexandria database"}, "values": {"sites": {"Y1": {"Vzz_1e21_V_per_m2": -0.08, "asymmetry": 0.0}, "Y2": {"Vzz_1e21_V_per_m2": -0.18, "asymmetry": 0.0}, "Y3": {"Vzz_1e21_V_per_m2": 0.02}, "Tl1": {"Vzz_1e21_V_per_m2": -1.03, "asymmetry": 0.0}, "Tl2": {"Vzz_1e21_V_per_m2": 1.32, "asymmetry": 0.0}, "In": {"Vzz_1e21_V_per_m2": -0.95, "asymmetry": 0.0, "Vzz_axis": "along c", "isotope": "115In", "quadrupole_coupling_size_MHz": 17.7, "highest_NQR_line_MHz": 2.96}}}, "ground_state": {"method": "r²SCAN", "program": "dft", "energy_above_hull_meV_per_atom": 30, "magnetic_order": "ferrimagnetic", "kind_of_order_is_decided_in_this_method": false}, "notes_on_the_results": {"notes": ["By Löwdin's projections, In's p orbital along the axis of Vzz holds 0.79 electrons, and the two across it 0.79 each on average. These counts move charge from anions to cations, so they compare only between sites with like neighbours, and to about 0.03 electron. In our tests an imbalance of under 0.2 electron followed the gradient poorly.", "At Y1, Y2, Y3, Tl1 and Tl2, a coarser mesh of k-points may change the gradient by up to a quarter, or by 0.04 × 10²¹ V/m² where it is small.", "At Y3 the asymmetry comes out as 0.00. Only Vzz is given as a value, and it shows only that the gradient is near zero, since in a metal so small a one may be mostly the k-mesh's noise.", "The remaining notes are on the crystal's structure and ground state.", "Started from a learned potential's guess instead, DFT relaxes the crystal into another form, with space group P4/mmm and 26.81 Å³ per atom, which is 5 meV per atom lower, and which the energy above the hull doesn't count.", "The magnetic order is undecided, since the lowest states are too close to rank with confidence. DFT often gives a metal weak moments that the real one lacks, so this one's may not be real."]}, "run_times": {"this_property": ["r²SCAN single point with electric field gradients, 2 runs (10 atoms, spin-polarised): 52 s (864 k-points) and 1.8 min (1,350 k-points) on 16 vCPUs (Intel Xeon).", "r²SCAN single point (10 atoms, 507 k-points, spin-polarised): 44 s on 16 vCPUs (Intel Xeon).", "Together these used 54 vCPU-minutes."]}}